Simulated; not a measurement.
{"formula": "TiVPd", "space_group": "P4/nmm", "property": "optical response and colour of a metal", "method": {"name": "r²SCAN", "program": "dft", "known_error": "In our tests on 21 metals, its reflectance near 633 nm missed the measured one by 4 percentage points in the median, but by 19 to 28 in copper, TiN and AuAl₂, and in an earlier test by 38 in VN."}, "notes": ["The spectrum is that of independent particles, without local fields or spin–orbit coupling. The free electrons' damping isn't calculated, but taken as 0.1 eV. The transitions between bands are smeared by 0.1 eV, and their lifetimes, which would smooth peaks and dips, are left out.", "A reflectance is a flat surface's at normal incidence, and the colour is that of its mirror reflection in daylight. They and ε are means over polarisations. The film is free-standing and has that mean ε, and the sunlight is AM1.5G. The sphere is far smaller than the wavelength, and a value for a range is a mean over photon energy. The dip is the lowest clear local minimum from 390 to 750 nm, and its place is only rough.", "These are the figures of the magnetic order that is given, and can change much with that order. The plasma energy and colour can be far off if the moments are false.", "The lowest plasmon is taken as the first energy at which ε₁ rises through zero with an ε₂ under 2, or under 5 if that zero is sharp. The strongest peak of energy loss can lie far higher. Over 8 eV ε₁ often grazes zero, so the plasmon can be many eV wide, and another zero could have counted. Its energy hasn't been tested against measurement."], "caution": "The crystal's structure or ground state is in some doubt; see the notes after the results.", "structure": {"origin_choice": 2, "cell": {"a": 3.18, "c": 8.889}, "sites": [["Ti", "2c", 0.25, 0.25, 0.247], ["V", "2c", 0.25, 0.25, 0.5677], ["Pd", "2c", 0.25, 0.25, 0.9003]], "relaxed_in": "r²SCAN", "starting_structure": "a calculated one from the Alexandria database"}, "values": {"unscreened_plasma_energy_of_free_electrons_eV": 3.16, "least_unscreened_plasma_energy_over_polarisations_eV": 2.46, "polarisation_of_plasmon_and_onset": "across c", "lowest_plasmon_eV": 9.69, "interband_onset_eV": null, "reflectance_percent": {"450 nm": 53, "550 nm": 56, "633 nm": 57, "650 nm": 57}, "permittivity_at_633_nm": {"ε1": 3.6, "ε2": 26}, "dip_in_reflectance": {"wavelength_nm": 450, "reflectance_percent": 53}, "interband_ε2": {"0.5 eV": 63, "0.75 eV": 48, "1 eV": 42, "1.25 eV": 34, "1.5 eV": 26, "2 eV": 26, "3 eV": 21, "5 eV": 11}, "colour_CIELAB": {"L*": 80, "a*": -1, "b*": 3, "C*": 3}, "sunlight_absorbed_by_an_opaque_piece_percent": 41, "daylight_through_a_10_nm_film_percent": 17, "width_of_hyperbolic_range_eV": 0.0, "absorption_of_a_small_sphere_in_water_um2_per_um3": {"400 to 700 nm": 11, "700 to 1350 nm": 4.2}, "mean_interband_ε2_from_800_to_2500_nm": 41}, "ground_state": {"method": "r²SCAN", "program": "dft", "energy_above_hull_meV_per_atom": 12, "magnetic_order": "antiferromagnetic"}, "notes_on_the_results": {"notes": ["The free electrons' plasma energy is 3.16 eV (3.5 across c and 2.5 along c). The plasmon is given for light polarised across c, where the crystal conducts best. That polarisation's ε₁ first rises through zero at 0.74 eV, but with an ε₂ of 58 that is too damped to count as a plasmon. The lowest zero that is sharp, or has little loss, is the plasmon at 9.69 eV.", "For light polarised across c, the ε₂ of the transitions between bands is already over 1 at 0.3 eV, the lowest energy that is looked at, so no onset is given. A clear window, in which it stays under 1 just above the plasmon, is looked for only where the plasmon lies under 5 eV.", "At 633 nm, by axis, ε is −1.4 + 27i across c and 13 + 24i along c. Depending on the polarisation, the reflectance runs from 52 to 60%, a contrast of 9 points by the unrounded values.", "The absorption of a small sphere of it in water has no strong, clear peak between 0.5 and 5 eV, but rises to 49 μm² per μm³ by 5 eV. The sphere's plasmon needs ε₁ near −3.5 and a small ε₂.", "From 0.60 eV to 1.61 eV, ε₁ is negative for one polarisation and positive for another, and that is the widest of several such stretches. But to count as hyperbolic it has to be larger in size than ε₂ in both, and no such range is 0.05 eV wide. Within that stretch it comes nearest at 1.04 eV, where ε is −9.3 + 45i across c and 12 + 28i along c.", "The remaining notes are on the crystal's structure and ground state.", "Only some starts reach its moments, and DFT often gives such a metal moments that the real one lacks, so this one's may not be real."]}, "run_times": {"this_property": ["r²SCAN single point with independent-particle optics (12 atoms, 486 k-points, 203 bands, k·p interpolation between the k-points, spin-polarised): 3.3 min on 16 vCPUs (AMD EPYC)."]}}